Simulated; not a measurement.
{"material": "amorphous Zr₀.₈Ho₀.₂O₁.₉ on 4H-SiC", "family": "amorphous insulators on GaN and silicon carbide", "design": {"channel": "4H-SiC", "host": "Zr", "guest": "Ho", "share": 0.2, "nitrogen": 0}, "what": "one cell of amorphous Zr₀.₈Ho₀.₂O₁.₉", "formula": "Ho6Zr24O57", "method": "Quenched from the melt with the learned potential PET-MAD, which also gave the vibrations, and relaxed with its cell in r²SCAN (our DFT code). The gap with vibrations is from one snapshot, so its difference from the gap at rest is noisy. A gap is at Γ. It passes over one filled level for every 20 anions, and up to as many empty ones that are spread over fewer than ten atoms. The optical permittivity is from r²SCAN in VASP.", "check_against_measurements": {"summary": "Barriers for holes were compared with 18 photoemission values from three groups, mostly of simple oxides on GaN. A change of insulator within one group's values was 0.63 eV off, against 1.03 eV for predicting no change, but among the metal oxides alone it was hardly better than predicting no change. Barriers for electrons failed the same check (1.6 eV off, no better than no change), and oxynitrides, the interface's own dipole and the other properties are unchecked.", "properties": {"barrier for holes": {"bar": "missed, with an error in a change of 0.63 eV, where 0.5 was allowed and predicting no change gives 1.03", "least_change_taken_as_resolved": "0.65 eV"}}, "failed": {"barrier for electrons": "an error in a change of 1.63 eV, against a bar of 0.50 and 1.60 for predicting no change"}}, "known_limit": "Against 12 measured cases on GaN and SiC, ten of this method's conduction edges were within about 0.8 eV, as often high as low. MgO's was about 3 eV too low, and that of an oxide of Al and Ti 1.5 eV too high. So a change in the barrier for electrons between insulators was no better than predicting none. Where our DFT code holds a lanthanide's 4f shell in the core, it uses pslibrary's PAW files with an added f projector. That projector was set by agreement with VASP, so a repeat in VASP isn't wholly independent.", "caveats": ["The learned potential treated Ho as Y. DFT has Ho with its 4f shell in the core, so the edges leave out any 4f levels.", "By our own rule, a cell is partly crystallised if its cations' strongest Bragg peak is over half a perfect crystal's. Glassy ones have 0.15 to 0.4 of it, and some lie between.", "The hybrid's gaps of these glasses can miss those of real films by about 2 eV either way. Silica's is 9.9 eV against a measured 8.9 (Afanas'ev and Stesmans, 2000), and MgO's barriers on GaN are 2.3 eV for holes and 0.1 for electrons, against a measured 1.2 and 2.8 (Supardan and colleagues, 2019)."], "quench_ps": 14.1, "partly_crystallised": false, "density_g_cm3": 6.07, "optical_permittivity_zz": 4.53, "gap_ev": {"r2scan": 4.217, "hse06": 5.28, "dielectric_dependent_pbe0": 5.77, "dielectric_dependent_pbe0_with_vibrations": 5.641}, "cations": {"Ho": {"anions_around": 7.5, "median_bond_angstrom": 2.305}, "Zr": {"anions_around": 6.875, "median_bond_angstrom": 2.148}}, "largest_force_left_ev_angstrom": 0.025, "structure_from_learned_potential": {"lattice_angstrom": [[10.45, 0.0, 0.0], [0.0, 10.45, 0.0], [0.0, 0.0, 10.45]], "sites_fractional": [["Ho", 0.4003, 0.4977, 0.4374], ["O", 0.0417, 0.0622, 0.242], ["O", 0.33, 0.2923, 0.4319], ["Zr", 0.4882, 0.1257, 0.0734], ["O", 0.3563, 0.4611, 0.1903], ["O", 0.9743, 0.3084, 0.559], ["O", 0.13, 0.1542, 0.4552], ["O", 0.1833, 0.5236, 0.3589], ["Zr", 0.9054, 0.0846, 0.0975], ["O", 0.5636, 0.9675, 0.432], ["O", 0.6689, 0.7768, 0.3147], ["Zr", 0.4715, 0.5023, 0.032], ["Zr", 0.0086, 0.6166, 0.4032], ["O", 0.3963, 0.6959, 0.3448], ["Zr", 0.4011, 0.7946, 0.9209], ["O", 0.5268, 0.657, 0.8779], ["O", 0.0896, 0.1372, 0.7356], ["Zr", 0.6953, 0.2547, 0.9042], ["Zr", 0.4168, 0.1139, 0.4519], ["O", 0.7519, 0.2697, 0.4546], ["Zr", 0.9125, 0.7567, 0.6749], ["Ho", 0.2088, 0.9804, 0.1342], ["O", 0.3157, 0.9711, 0.3321], ["O", 0.8028, 0.147, 0.2516], ["O", 0.125, 0.7688, 0.3034], ["Zr", 0.7217, 0.5875, 0.2624], ["O", 0.7771, 0.3292, 0.7377], ["O", 0.0151, 0.3486, 0.2784], ["O", 0.5492, 0.4645, 0.6048], ["Ho", 0.9592, 0.7224, 0.0271], ["O", 0.7842, 0.4055, 0.196], ["O", 0.7388, 0.8559, 0.6329], ["Ho", 0.125, 0.939, 0.4509], ["O", 0.3385, 0.4629, 0.8826], ["O", 0.3049, 0.23, 0.7427], ["Zr", 0.4404, 0.3734, 0.7424], ["O", 0.8651, 0.5285, 0.9615], ["Zr", 0.442, 0.0596, 0.7411], ["O", 0.7887, 0.7531, 0.875], ["O", 0.9183, 0.7841, 0.4667], ["O", 0.8889, 0.0394, 0.49], ["Zr", 0.172, 0.2226, 0.9013], ["Zr", 0.1232, 0.9096, 0.8239], ["O", 0.4937, 0.1966, 0.8816], ["O", 0.1029, 0.5651, 0.0866], ["Zr", 0.7526, 0.9012, 0.4575], ["O", 0.5087, 0.1889, 0.6089], ["O", 0.4417, 0.9282, 0.1084], ["Zr", 0.1681, 0.5673, 0.7574], ["O", 0.0878, 0.8675, 0.6391], ["O", 0.106, 0.3836, 0.7883], ["O", 0.288, 0.4612, 0.626], ["O", 0.6354, 0.5896, 0.0898], ["O", 0.5892, 0.4226, 0.8723], ["O", 0.0334, 0.7063, 0.8262], ["O", 0.5069, 0.156, 0.2689], ["O", 0.8696, 0.253, 0.9966], ["Zr", 0.6593, 0.2866, 0.2757], ["Ho", 0.8878, 0.1412, 0.6804], ["O", 0.9066, 0.625, 0.2175], ["O", 0.9181, 0.9453, 0.7949], ["Zr", 0.7396, 0.4277, 0.5713], ["Zr", 0.235, 0.6379, 0.2017], ["O", 0.6823, 0.079, 0.0224], ["O", 0.299, 0.1699, 0.0811], ["Zr", 0.4811, 0.8535, 0.2924], ["Zr", 0.7121, 0.5825, 0.8589], ["O", 0.8562, 0.9089, 0.0544], ["O", 0.1109, 0.3191, 0.0516], ["Zr", 0.1628, 0.2837, 0.6039], ["O", 0.056, 0.6062, 0.5972], ["O", 0.7104, 0.0994, 0.7798], ["O", 0.5725, 0.3097, 0.0869], ["O", 0.1563, 0.8229, 0.0159], ["O", 0.5932, 0.4583, 0.351], ["Zr", 0.9537, 0.4237, 0.0971], ["O", 0.7919, 0.59, 0.6839], ["O", 0.3307, 0.0076, 0.5888], ["O", 0.8311, 0.536, 0.4351], ["Zr", 0.9429, 0.2063, 0.3861], ["Zr", 0.7347, 0.9373, 0.8843], ["Ho", 0.218, 0.3114, 0.2396], ["O", 0.3808, 0.6789, 0.0779], ["O", 0.5392, 0.9152, 0.8397], ["O", 0.2999, 0.9909, 0.8691], ["O", 0.0747, 0.0651, 0.9773], ["O", 0.2742, 0.7366, 0.7926]]}, "structure_after_r2scan": {"lattice_angstrom": [[10.344, 0.208, -0.266], [0.208, 10.315, -0.057], [-0.266, -0.057, 10.5]], "sites_fractional": [["Ho", 0.4089, 0.5169, 0.4666], ["O", 0.0473, 0.1098, 0.2346], ["O", 0.4216, 0.3224, 0.3758], ["Zr", 0.489, 0.127, 0.0653], ["O", 0.343, 0.4692, 0.1619], ["O", 0.953, 0.2896, 0.5556], ["O", 0.2098, 0.2054, 0.4543], ["O", 0.2137, 0.5238, 0.3594], ["Zr", 0.8866, 0.0817, 0.1045], ["O", 0.5598, 0.9677, 0.4332], ["O", 0.6657, 0.8031, 0.2798], ["Zr", 0.4799, 0.5098, 0.0388], ["Zr", 0.0257, 0.5934, 0.3945], ["O", 0.4051, 0.7036, 0.3552], ["Zr", 0.4085, 0.8027, 0.9321], ["O", 0.5497, 0.6616, 0.9133], ["O", 0.0777, 0.1336, 0.7351], ["Zr", 0.7002, 0.2548, 0.8994], ["Zr", 0.4166, 0.1278, 0.4421], ["O", 0.7268, 0.2479, 0.444], ["Zr", 0.9043, 0.7585, 0.6564], ["Ho", 0.2046, 0.9969, 0.1289], ["O", 0.31, 0.9845, 0.3224], ["O", 0.8046, 0.0548, 0.2725], ["O", 0.1208, 0.7631, 0.3248], ["Zr", 0.7294, 0.6158, 0.3111], ["O", 0.7682, 0.3514, 0.7447], ["O", 0.024, 0.3813, 0.3027], ["O", 0.5501, 0.4781, 0.6425], ["Ho", 0.9501, 0.7089, 0.0155], ["O", 0.8057, 0.2999, 0.2145], ["O", 0.7766, 0.9137, 0.6038], ["Ho", 0.1452, 0.941, 0.4587], ["O", 0.336, 0.4801, 0.877], ["O", 0.2884, 0.227, 0.7647], ["Zr", 0.4375, 0.3661, 0.7524], ["O", 0.8407, 0.5237, 0.9641], ["Zr", 0.4174, 0.0577, 0.7381], ["O", 0.7813, 0.7461, 0.8386], ["O", 0.874, 0.7531, 0.4404], ["O", 0.9478, 0.0401, 0.4695], ["Zr", 0.1482, 0.2257, 0.9125], ["Zr", 0.118, 0.8969, 0.8288], ["O", 0.5001, 0.1966, 0.873], ["O", 0.0899, 0.5696, 0.1066], ["Zr", 0.7657, 0.9276, 0.411], ["O", 0.4798, 0.1994, 0.6149], ["O", 0.4308, 0.9363, 0.0999], ["Zr", 0.1741, 0.5664, 0.76], ["O", 0.0811, 0.8621, 0.6347], ["O", 0.0942, 0.3928, 0.7919], ["O", 0.282, 0.4445, 0.6246], ["O", 0.6289, 0.5225, 0.1735], ["O", 0.5857, 0.424, 0.8869], ["O", 0.0316, 0.6973, 0.8223], ["O", 0.5219, 0.1394, 0.2581], ["O", 0.8756, 0.2492, 0.9912], ["Zr", 0.611, 0.3209, 0.2806], ["Ho", 0.8845, 0.1022, 0.6598], ["O", 0.8856, 0.6055, 0.2101], ["O", 0.9216, 0.9346, 0.8], ["Zr", 0.7446, 0.4175, 0.5616], ["Zr", 0.239, 0.6469, 0.1974], ["O", 0.6868, 0.0809, 0.018], ["O", 0.2949, 0.1772, 0.0672], ["Zr", 0.474, 0.8613, 0.288], ["Zr", 0.7061, 0.566, 0.821], ["O", 0.8577, 0.9, 0.0433], ["O", 0.0995, 0.3309, 0.064], ["Zr", 0.1438, 0.2831, 0.6215], ["O", 0.0607, 0.6025, 0.5861], ["O", 0.7197, 0.1031, 0.7773], ["O", 0.5581, 0.3091, 0.0886], ["O", 0.1545, 0.8164, 0.0313], ["O", 0.6123, 0.4857, 0.4077], ["Zr", 0.9336, 0.4179, 0.1128], ["O", 0.7853, 0.5963, 0.6492], ["O", 0.3273, 0.9983, 0.5779], ["O", 0.8524, 0.502, 0.4299], ["Zr", 0.9204, 0.2185, 0.3675], ["Zr", 0.7363, 0.9339, 0.8754], ["Ho", 0.2217, 0.3275, 0.2493], ["O", 0.397, 0.6951, 0.0959], ["O", 0.5365, 0.9174, 0.8353], ["O", 0.2936, 0.9846, 0.8702], ["O", 0.0643, 0.062, 0.9772], ["O", 0.2761, 0.7373, 0.8035]]}, "run_times": ["r²SCAN and HSE06 on the channel's crystal in our DFT code (8 atoms): 8 s on 16 vCPUs (Intel Xeon).", "melt, quench and vibrations of the glass with PET-MAD, 6 runs (87 atoms): 1,401 to 1,498 s each on 4 vCPUs (AMD EPYC).", "r²SCAN relaxation of the glass in our DFT code, 6 runs (87 atoms): 111 to 267 s each on 16 vCPUs (AMD EPYC, Intel Xeon).", "levels of the glass in our DFT code, once with HSE06 and twice with dielectric-dependent PBE0, 6 runs (87 atoms): 180 to 390 s each on 16 vCPUs (AMD EPYC, Intel Xeon).", "melt and quench of the insulator on the channel with PET-MAD, 10 runs (267 atoms): 757 to 2,320 s each on 16 vCPUs (AMD EPYC, Intel Xeon).", "r²SCAN relaxation of the stack in our DFT code, 10 runs (363 atoms): 226 to 630 s each on 16 vCPUs (AMD EPYC, Intel Xeon)."]}